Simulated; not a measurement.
{"formula": "CsSrVF6", "space_group": "Imma", "property": "magnetic ground state among collinear orders", "method": {"name": "r²SCAN+U (U = 1 eV on V)", "program": "dft", "known_error": "On oxides and halides with a U in our tests, it told rightly whether a magnet has a net moment or is an antiferromagnet in 158 of 184, missed measured ordered moments by 0.3 μB on average, and gave an order to 10 of 11 that really have none. Its competing phases and elements may have used any of our builds. Put on one zero, their energies agreed within 0.13 meV per atom in nine of ten, but about one magnetic run in fifty ended in another state."}, "notes": ["The moments are spins alone, and a site's is that within a sphere whose radius is about 0.4 of its atom's shortest bond.", "In our tests on five chlorides and bromides, the gap in r²SCAN with a U was up to 1.5 eV too narrow. We have tested no fluoride, whose gap may be several eV too narrow."], "caution": "Some of these results are doubtful; see the notes after them.", "structure": {"cell": {"a": 7.609, "b": 8.053, "c": 10.357}, "sites": [["Cs", "4e", 0, 0.25, 0.5994], ["Sr", "4a", 0, 0, 0], ["V", "4c", 0.25, 0.25, 0.25], ["F", "4e", 0, 0.25, 0.1874], ["F", "4e", 0, 0.25, 0.8833], ["F", "16j", 0.2216, 0.0819, 0.3787]], "relaxed_in": "r²SCAN+U (U = 1 eV on V)", "starting_structure": "a calculated one from the Alexandria database"}, "values": {"magnetic_order": "antiferromagnetic", "kind_of_order_is_decided_in_this_method": true, "net_moment_μB_per_formula_unit": 0.0, "site_moments_μB": {"V": [1.52, -1.52]}, "list_of_orders": [{"order": "the ground state's order (spins opposed in all of the V–V pairs at 3.80 Å and all at 6.56 Å)", "energy_meV_per_magnetic_atom": -1.0}, {"order": "spins opposed in all of the V–V pairs at 3.80 Å and half at 6.56 Å", "energy_meV_per_magnetic_atom": -1.0}, {"order": "spins opposed in all of the V–V pairs at 3.80 Å and none at 6.56 Å", "energy_meV_per_magnetic_atom": -1.0}, {"order": "spins opposed in half of the V–V pairs at 3.80 Å and half at 6.56 Å", "energy_meV_per_magnetic_atom": -0.5}, {"order": "parallel spins", "energy_meV_per_magnetic_atom": 0}]}, "ground_state": {"method": "r²SCAN+U", "program": "dft", "energy_above_hull_meV_per_atom": 18}, "notes_on_the_results": {"notes": ["By their coarse meshes of k-points, the list's energies can be several meV off.", "Spins are opposed in all of the V–V pairs at 3.80 Å. The spins form alternating (101) layers, 3.1 Å apart. The pairs that F bridges at over 140° are V–F–V at 3.80 Å (142°), all opposed.", "This is the lowest state found from eight collinear starts. The list's distances and energies, per V, are from rougher runs with fewer k-points, on the structure relaxed from parallel spins. With the full k-points, and relaxed only where that promised a gain, this state lies 1.0 meV per V below parallel spins. Relaxing this order promised next to no gain, so its structure is the one to which the parallel start relaxed. The list leaves out further states, from −0.1 up.", "The electrons with a U may settle in several states, and this is the lowest that a search found in this cell."]}}